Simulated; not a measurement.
{"formula": "MgV2O6", "space_group": "P2_1", "property": "elastic stiffness", "method": {"name": "r²SCAN, from the stresses under small strains with the atoms relaxed, at 0 K", "program": "dft", "known_error": "In our tests of r²SCAN on semiconductors and insulators without moments, the bulk modulus was typically 6% from the measured one (167 crystals), and the shear modulus 4%, mostly too high (57)."}, "notes": ["The remaining notes are on the crystal's structure and ground state.", "The gap in r²SCAN is typically 20 to 30% too narrow, by our tests."], "caution": "Some of these results are doubtful; see the notes after them.", "structure": {"cell": {"a": 5.174, "b": 4.74, "c": 8.212, "beta": 90.34}, "sites": [["Mg", "2a", 0.2333, 0, 0.2476], ["V", "2a", 0.2543, 0.6268, 0.9421], ["V", "2a", 0.2533, 0.5371, 0.4819], ["O", "2a", -0.003, 0.356, 0.5707], ["O", "2a", 0.0032, 0.3756, 0.939], ["O", "2a", 0.245, 0.7455, 0.7589], ["O", "2a", 0.2532, 0.4152, 0.2949], ["O", "2a", 0.4742, 0.8943, 0.0649], ["O", "2a", 0.4791, 0.8715, 0.4296]], "relaxed_in": "r²SCAN", "starting_structure": "a calculated one from the Materials Project"}, "values": {"bulk_modulus_GPa": null, "shear_modulus_GPa": null, "young_modulus_GPa": null, "poisson_ratio": null, "elastically_stable": null, "elastic_constants_GPa": null, "density_g_per_cm3": 3.66}, "ground_state": {"method": "r²SCAN", "program": "dft", "energy_above_hull_meV_per_atom": 111, "magnetic_order": "none"}, "notes_on_the_results": {"notes": ["A strain of about 1% moves atoms by up to 0.20 Å, too far for the stresses to be taken as linear in it, so there are no reliable elastic constants. The crystal is very soft along that motion, or unstable. Atoms of the site O5, counting that element's sites in the structure's order, move furthest, one of them roughly along [110], under the strain ε₅ = +1.5%, ε₆ = −1.5% (x along a and y in the plane of a and b).", "A linear fit to the stresses all the same gives, in GPa, C₁₁ = 261, C₁₂ = 56.5, C₁₃ = 37.7, C₂₂ = 162, C₂₃ = 69.1, C₃₃ = 67.6, C₄₄ = 53.5, C₅₅ = 29.8, C₆₆ = −22.1, C₁₅ = −1.0, C₂₅ = −3.8, C₃₅ = −2.4, C₄₆ = −1.7 (atoms relaxed under strains of about 1%, x along a and y in the plane of a and b). By those the crystal would be mechanically unstable, but such a fit can't show that it is. These numbers may be far off, and don't count as results.", "The remaining notes are on the crystal's structure and ground state.", "The crystal lies 111 meV per atom above another structure of this formula, one built by analogy with a form of NiV₂O₆, in space group C2/c.", "Another structure of this formula, a measured one (COD 1522587) in space group C2/m, lies 98 meV per atom below the crystal."]}, "run_times": {"this_property": ["r²SCAN relaxation in a fixed cell for the elastic constants, 8 runs (18 atoms, 90 k-points): from 12 s to 76 s (both of those: 7 steps) on 16 vCPUs, summing to 5.3 min."]}}